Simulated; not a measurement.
{"what": "Modifying a surface, as before an etch: OH replaced by F, on hydroxylated monoclinic ZrO₂(001), with 7.5 bridging OH per nm²", "coverage": "1 exchange in the cell, which is 0.9 per nm², or 1/4 for each (1×1) cell of the unreconstructed face", "series": "The coverage changes, through 1, 2, 4, 6 and 8 in the cell.", "method": "Plane-wave PAW DFT in our DFT code, with a smooth cutoff centred on 570 eV, a Γ-centred 2×2 mesh, a dipole correction, and Gaussian smearing of 0.02 eV, extrapolated to zero. Slabs and gases were relaxed in r²SCAN+rVV10. RPBE, rev-vdW-DF2 and HSE06 are single points on the r²SCAN+rVV10 structures and lattice, and of those only rev-vdW-DF2 has dispersion. The cell keeps the untreated lattice, so a modified layer can be strained. Energies have no zero-point, thermal or spin–orbit terms, and none is a barrier. Each slab's energy had a search for lower electronic states, spin-polarised ones included (a lighter one in HSE06). Each gas is the lowest of a few shapes, in each functional's own lowest spin, which needn't be the measured ground state.", "starting_surface": "Zr₃₂H₁₆O₇₂, over 107.3 Å². The slab was cut from the bulk crystal, with 4 trilayers, of which the lowest is held. Water was split on it, at places that were sought with the learned potential PET-MAD and ranked in r²SCAN+rVV10. Its back has the same ending, which is held too.", "search": "Basin hopping with short anneals, on the learned potentials PET-MAD-XS and PET-MAD-S (1.6), which have no spin, tried 5,123 structures, with the added atoms on the surface, in its bonds and beneath it. The lowest structures on like materials and with other added elements were also tried here, first on a learned potential. The surface's own atoms could move, but none was added or lost beyond the exchange, which fixes only the net composition. A structure didn't count if a molecule had come off (but for a hydride that hydrogen bonds hold), if two like added atoms had bonded, if one lay among the held atoms, or if it stood over 6 Å above the starting top. DFT calculated 16 of them and relaxed 9, with PET-MAD-S choosing the optimiser's steps. The lowest in this cell needn't be the real surface's form, nor one that it can reach.", "known_errors": "This surface's values haven't been checked against measurements. On elemental metals, r²SCAN+rVV10 overbound 14 measured adatoms by a mean 12% of their bonds (0.41 eV), and RPBE erred by 5%. Against nine measured enthalpies of reactions among main-group gases, the bare electronic energies were off by a mean 2% (0.16 eV) in r²SCAN+rVV10, 8% in RPBE, 5% in rev-vdW-DF2 and 2% in HSE06. Against four of tungsten's fluorides, which also lack spin–orbit coupling, r²SCAN+rVV10 overbound by a mean 7% (0.9 eV). Removal energies haven't been checked against measurements, and aren't etch rates. They can jump by several eV between coverages, with how well the hole heals. Of about 1,600 whose remaining atoms another calculation also reached, a fifth were over 10% lower with the rest in its lowest known form. RPBE's removal energies can be far below the others'. In one test each on Si, TiN and HfO₂, relaxing the slabs in RPBE at its own volume raised them by 1, 5 and 19% (up to 0.65 eV), which closed under a fifth of that difference. A second search, twice as hard and from another seed, ended over 0.05 eV a cell above or below the first in 3 of 78 plain overlayers, and in 33 of 76 rebuilt layers. Those 33 differed by a median 3% of the mean reaction energy (0.04 eV), and four by over 10%. On the same structures and one k-point, VASP differed from our DFT code by a mean 0.7% in both 173 reaction energies (0.01 eV) and 100 removal energies (0.03 eV).", "lowest_structure_in_r²SCAN+rVV10": "The added atoms lie on the surface, and break none of its back bonds.", "reaction_energies_eV (negative is downhill)": [{"reaction": "OH(surface) + HF(g) → F(surface) + H₂O(g)", "mean_from_the_starting_surface": {"r²SCAN+rVV10": -0.49, "RPBE": -0.59, "rev-vdW-DF2": -0.46, "HSE06": -0.51}, "methods_on_its_sign": "they agree"}, {"reaction": "OH(surface) + 1/2 F₂(g) → F(surface) + 1/2 O₂(g) + 1/2 H₂(g)", "mean_from_the_starting_surface": {"r²SCAN+rVV10": -0.82, "RPBE": -0.92, "rev-vdW-DF2": -0.75, "HSE06": -0.8}, "methods_on_its_sign": "they agree"}], "the_modified_layer": {"about": "All in r²SCAN+rVV10, as means over each group. For the surface's own atoms, two numbers are the values before and after the modification. Bonds are judged by distance. A back bond joins two of the starting surface's atoms, other than H and terminal groups, and counts as broken once it's 25% longer or another atom has gone into it. ICOHP (more negative for a stronger covalent bond, and not a bond energy) and the bond order ICOBI come from our DFT code's own, still provisional projection, and compare only between bonds of the same elements. Bader's charges are left out where their basins are in doubt. Löwdin's depend on the projection, and show only trends.", "added_atoms": [{"atoms": "1 F, bonded to 2 Zr", "height_over_those_Å": 1.27, "Bader_charge_e": -0.77, "Löwdin_charge_e": -0.49, "F–Zr": {"length_Å": 2.151, "range_Å": [2.13, 2.18], "ICOHP_eV": -3.45, "ICOBI": 0.37}}], "lowest_and_highest_added_atom_over_the_starting_top_Å": [-0.55, -0.55], "mean_distance_to_the_nearest_like_added_atom_Å": {"F": 10.26}, "the_surface's_atoms": [{"atoms": "2 Zr, bonded to 1 F of the added atoms", "rise_Å": -0.01, "Bader_charge_e": [2.67, 2.68], "change_of_Löwdin_charge_e": 0.03, "back_bonds_an_atom": {"before": 6.5, "kept": 5.5, "lost_in_the_exchange": 1.0}, "kept_back_bonds": {"to": "O", "length_Å": [2.139, 2.132], "ICOHP_eV": [-4.35, -4.41], "ICOBI": [0.578, 0.59]}}], "broken_back_bonds_in_the_cell": 0}, "levels_eV": {"about": "The edges are the highest filled and lowest empty levels on the mesh, from the vacuum over the top face. The whole slab's are often states of its untreated back, so the upper half's take only levels with a third or more of their weight above about the starting slab's middle, and can jump by 1 eV or more as a level crosses that share. They are a thin slab's, which may be surface states, and aren't the bulk's ionisation energy or electron affinity.", "edges": {"r²SCAN+rVV10": {"before": {"whole_slab": [-7.09, -2.69], "upper_half": [-7.09, -2.69]}, "after": {"whole_slab": [-7.23, -2.83], "upper_half": [-7.23, -2.83]}}, "HSE06": {"before": {"whole_slab": [-7.84, -2.32], "upper_half": [-7.84, -2.32]}, "after": {"whole_slab": [-7.98, -2.46], "upper_half": [-7.98, -2.46]}}}, "rise_of_the_vacuum_level_over_the_held_atoms'_potential": {"r²SCAN+rVV10": 0.13, "RPBE": 0.13, "rev-vdW-DF2": 0.13, "HSE06": 0.14}}, "other_structures": {"others_that_r²SCAN+rVV10_relaxed_to_within_0.01_to_0.2_eV_a_cell": 1, "some_with_other_sites_or_bonds (which needn't be the next lowest)": [{"r²SCAN+rVV10_energy_above_this_one_eV_a_cell": 0.51, "added_atoms": "1 F bonded to 2 Zr. Broken bonds of the surface's own: 1."}]}, "structure": {"about": "Relaxed in r²SCAN+rVV10, in Cartesian Å, and without its 76 deepest atoms.", "cell": [[10.255, 0.0, 0.0], [0.0, 10.464, 0.0], [0.0, 0.0, 31.0]], "added": ["F 2.96 9.13 13.00"], "others": ["H 8.59 8.50 13.58", "H 8.60 3.27 13.57", "H 3.49 3.26 13.56", "O 8.07 9.14 13.09", "O 8.08 3.91 13.09", "O 2.95 3.89 13.09", "H 6.24 4.98 12.95", "H 6.24 10.21 12.94", "H 1.12 5.01 12.91", "H 1.14 10.27 12.88", "O 7.61 1.34 12.79", "O 2.49 1.30 12.79", "O 7.61 6.56 12.79", "O 2.43 6.55 12.77", "O 0.51 9.65 12.45", "O 5.63 4.42 12.43", "O 0.51 4.43 12.41", "O 5.64 9.67 12.40", "Zr 3.79 5.47 11.87", "Zr 8.93 0.22 11.87", "Zr 8.93 5.46 11.86", "Zr 3.82 0.23 11.84", "Zr 1.73 2.78 11.62", "Zr 6.84 8.01 11.62", "Zr 6.85 2.79 11.62", "Zr 1.71 8.01 11.61", "O 10.22 1.75 11.33", "O 5.08 1.77 11.32", "O 10.21 7.00 11.32", "O 5.08 6.99 11.32", "O 3.21 3.99 10.51", "O 8.34 9.21 10.51", "O 8.34 3.98 10.51", "O 3.22 9.21 10.51", "O 7.90 1.30 10.23", "O 7.90 6.53 10.22", "O 2.78 1.30 10.22", "O 2.77 6.53 10.22", "O 0.88 3.55 9.69", "O 0.88 8.79 9.69", "O 6.01 3.56 9.69", "O 6.00 8.79 9.69"]}, "run_times": ["r²SCAN+rVV10 relaxation of the starting surface in our DFT code, with other functionals' single points (120 atoms): 1,897 s on 16 vCPUs (Intel Xeon).", "r²SCAN+rVV10 relaxations of a gas in our DFT code, with other functionals' single points, 5 runs (2 to 3 atoms): 29 to 1,851 s each on 8 vCPUs (AMD EPYC).", "relaxations with the treatment undone, on the learned potential PET-MAD-S (1.6): 319 s on 16 vCPUs (Intel Xeon).", "HSE06 single points in our DFT code, from r²SCAN+rVV10's states (120 atoms): 1,622 s on 32 vCPUs (AMD EPYC 9755).", "basin hopping on the learned potentials PET-MAD-XS and PET-MAD-S (1.6), 2 runs (119 atoms): 1,220 to 1,359 s each on 16 vCPUs (AMD EPYC, Intel Xeon).", "r²SCAN+rVV10 relaxations of a coverage's candidates in our DFT code, with other functionals' single points (119 atoms): 3,759 s on 16 vCPUs (Intel Xeon).", "relaxations with a learned potential, and not DFT, 3 runs (119 atoms): 1 to 2 s each on one shared H100.", "a look for atoms to remove, on the learned potential PET-MAD-S (1.6): 1 s on 16 vCPUs (AMD EPYC).", "HSE06 single points in our DFT code, from r²SCAN+rVV10's states (119 atoms): 46 s on one H100."]}